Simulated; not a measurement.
{"formula": "Cs3K2TcO6", "space_group": "C2/m", "property": "refractive index and optical absorption", "method": {"name": "r²SCAN by independent particles, moved to HSE06's gap, without excitons, local fields, phonons or spin–orbit coupling", "program": "dft", "known_error": "In our tests on 54 crystals with direct gaps over 1.2 eV, it missed the refractive index measured below the gap by 3% on average, while Abbe numbers were about a quarter too high, and absorption near the edge was often only half the measured."}, "notes": ["The onsets share the error of HSE06's gap. In our tests on 25 oxides of early transition metals to which it gave 2 to 4 eV, HSE06 missed the measured gap, mostly an edge of absorption, by 0.4 eV on average, and was usually too wide.", "Coordinates of k are in the reciprocal axes of the conventional cell.", "The remaining notes are on the crystal's structure and ground state.", "The gap in r²SCAN is typically 20 to 30% too narrow, by our tests."], "structure": {"cell": {"a": 6.496, "b": 11.266, "c": 6.667, "beta": 108.09}, "sites": [["Cs", "2a", 0, 0, 0], ["Cs", "4g", 0, 0.3304, 0], ["K", "4h", 0, 0.1665, 0.5], ["Tc", "2d", 0, 0.5, 0.5], ["O", "4i", 0.3198, 0, 0.6787], ["O", "8j", 0.177, 0.3807, 0.6691]], "relaxed_in": "r²SCAN", "starting_structure": "a calculated one from the Alexandria database"}, "values": {"refractive_index_at_long_wavelengths": 2.11, "electronic_permittivity": 4.47, "refractive_index_at_589_nm": 2.29, "refractive_index_at_589_nm_by_polarisation": {"along b": 2.23, "at 7° from a": 2.24, "nearly perpendicular to the ab plane": 2.39}, "birefringence_at_long_wavelengths": 0.093, "birefringence_at_589_nm": 0.166, "abbe_number": 6.8, "onset_of_direct_absorption_at_1_per_μm_eV": 3.02, "onset_above_band_gap_eV": 0.24, "onset_of_direct_absorption_at_10_per_μm_eV": 3.14, "direct_absorption_at_589_nm_per_μm": 0, "efficiency_of_an_ideal_solar_cell_0.5_μm_thick_by_direct_absorption_percent": 4.3}, "ground_state": {"method": "r²SCAN", "program": "dft", "energy_above_hull_meV_per_atom": 26, "magnetic_order": "none"}, "notes_on_the_results": {"notes": ["Every transition is moved up by 0.89 eV, which makes the least direct gap 2.80 eV, as in HSE06. That is also its band gap, to within 0.02 eV.", "The transition across r²SCAN's least direct gap, at the zone-boundary point k = (0, 1, 0), is forbidden or nearly so: its Kane energy 2|p|²/m is under 0.01 eV. No transition at that point up to 3.0 eV higher has a mean Kane energy of 1 eV.", "The polarisations' onsets lie close together: their spread, from where one reaches 1 per μm to where all do, is 0.07 eV.", "Up to 10 eV, the mean ε₂, smoothed by 0.1 eV, has peaks of 9.6 at 3.7 eV, 2.9 at 5.1 eV, 3.1 at 7.6 eV and 3.3 at 8.5 eV.", "Sunlight (AM1.5G) offers 3.2 mA/cm² above the band gap of 2.79 eV, of which a film 500 nm thick on a mirror, with no reflection at its front, absorbs 1.9. With only the radiative loss of a perfect absorber with that gap, a film's efficiency would be 4.3%."]}, "run_times": {"this_property": ["HSE06 single point with band energies (12 atoms, 36 k-points, bands at 5 k-points): 18 s on 16 vCPUs (Intel Xeon).", "r²SCAN single point with independent-particle optics (12 atoms, 80 k-points, 99 bands, k·p interpolation between the k-points): 70 s on 4 vCPUs (Intel Xeon).", "r²SCAN single point with independent-particle optics (12 atoms, 80 k-points, 1 k-point for the optics, 25 empty bands): 27 s on 4 vCPUs (Intel Xeon).", "Together these used 11 vCPU-minutes."]}}